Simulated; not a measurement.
{"material": "monolayer BiOBr on NiSi₂(110)", "family": "contacts to monolayer semiconductors", "design": {"channel": "BiOBr", "contact": "NiSi2", "face": "(110)"}, "system": "monolayer BiOBr on NiSi₂(110)", "channel": "BiOBr", "contact": "NiSi₂", "contact_structure": "fluorite", "contact_face": "(110)", "method": "One unstrained sheet on a slab of the contact, relaxed in r²SCAN+rVV10 by our DFT code, with 0.1 eV of Gaussian smearing, from a structure that the learned potential PET-MAD had chosen and relaxed. The Fermi level and the electrostatic potential are from r²SCAN+rVV10 single points in our DFT code. The work of separation is from r²SCAN+rVV10 single points on the whole and its two parts, in our DFT code. The free sheet's HSE06 band edges, from our DFT code, with spin–orbit shifts from HSE06 runs with and without the coupling in our DFT code, are placed by the electrostatic potential at the sheet's innermost atoms. The values are the cells' weighted mean. The check against measurements used spin–orbit shifts from r²SCAN+rVV10 in VASP, and wasn't repeated with the shifts that are used here.", "check_against_measurements": {"summary": "Against published spectra of 18 monolayers on clean conductors (such as those of Bruix et al.), hole barriers were 0.20 eV off (root mean square, and 0.64 at worst), and the change from one channel to another 0.13 eV off, while three monolayer transistors' electron barriers (Xing et al. and Liu et al.) were 0.16 to 0.63 eV under the calculated ones. The change from one contact to another is much less sure: in those spectra it was 0.23 eV off, no better than predicting no change (0.20), and in devices, mostly of thicker flakes that were calculated as one sheet, it was 0.34 eV off against 0.42, a gain that rests on one laboratory's series, with only 5 of 14 large calculated changes measured at half their size or more. One more measured contact gave no result, as its relaxation didn't settle. A later comparison, with one spectrum each of MoSSe, WSSe, PtTe₂, phosphorene, arsenene and PbI₂ (such as that of Sakano et al.), was worse: their hole barriers were 0.38 eV off (0.73 for phosphorene), and a change of channel 0.41 eV, against 0.73 for predicting none. Beyond those, only the dichalcogenides of Mo and W, PtSe₂, InSe and GaSe were compared. The other properties, the metallic compounds and most of the other contacts weren't.", "properties": {"electron barrier": {"bar": "missed, with an error of 0.23 eV in a change of contact in spectra, against 0.20 for predicting no change, though it met the bar in devices and, over all the spectra, for a change of channel", "least_change_taken_as_resolved": "0.45 eV"}, "hole barrier": {"bar": "missed, with an error of 0.23 eV in a change of contact in spectra, against 0.20 for predicting no change, though it met the bar in devices and, over all the spectra, for a change of channel", "least_change_taken_as_resolved": "0.45 eV"}}, "failed": {"a barrier's change between two contacts, against spectra": "an error in a change of 0.23 eV, against a bar of 0.40 and 0.20 for predicting no change, though it beat that against devices"}}, "limits": "This is an ideal, clean and static contact to an undoped sheet, unlike a metal that is evaporated straight onto one. The free sheet's edges are moved rigidly, which leaves out the contact's screening of the gap and the mixing of their states. Barriers read from transistors can be far lower. Only pure Fe, Co and Ni have spin, and no charge density wave is looked for, though a contact's free top layer can relax into one. The sheet can shift one thin slab's work function by up to about 0.3 eV.", "caution": "Some of these results are doubtful; see the notes after them.", "definitions": "The electron barrier is the sheet's conduction edge less the Fermi level, and the hole barrier the Fermi level less its valence edge. The spacing is between the two facing planes of atoms. The work of separation parts the two without letting either relax.", "free_sheet": {"structure": "matlockite type", "lattice_A": [3.898, 3.898], "ionisation_energy_eV": 7.879, "electron_affinity_eV": 4.886}, "values": {"electron_barrier_eV": -0.261, "hole_barrier_eV": 3.255, "work_function_of_slab_underside_eV": 4.91, "vacuum_level_change_on_adding_sheet_eV": -0.262, "rigid_work_of_separation_J_per_m2": 0.269, "spacing_between_outer_planes_A": 3.438}, "cells": [{"contact_thickness": "5 planes", "contact_strains": [0.0256, -0.033], "area_A2": 60.79, "weight": 0.5, "values": {"electron_barrier_eV": -0.217, "hole_barrier_eV": 3.21, "work_function_of_slab_underside_eV": 4.997, "vacuum_level_change_on_adding_sheet_eV": -0.301, "rigid_work_of_separation_J_per_m2": 0.262, "spacing_between_outer_planes_A": 3.46}, "largest_force_eV_per_A": 0.021, "structure_from_learned_potential": {"cell_A": [[3.898, 3.898, 0.0], [-7.797, 7.797, 0.0], [0.0, 0.0, 30.812]], "symbols": ["Bi", "Br", "Bi", "O", "O", "Br", "Bi", "Br", "Bi", "O", "O", "Br", "Bi", "Br", "Bi", "O", "O", "Br", "Bi", "Br", "Bi", "O", "O", "Br", "Si", "Si", "Si", "Si", "Si", "Si", "Ni", "Ni", "Ni", "Si", "Si", "Si", "Si", "Si", "Si", "Ni", "Ni", "Ni", "Si", "Si", "Si", "Si", "Si", "Si", "Ni", "Ni", "Ni", "Si", "Si", "Si", "Si", "Si", "Si", "Ni", "Ni", "Ni", "Si", "Si", "Si", "Si", "Si", "Si", "Ni", "Ni", "Ni"], "positions_A": [[-1.499, 7.44, 22.196], [0.45, 9.387, 23.803], [0.462, 9.373, 19.692], [-1.499, 9.386, 20.916], [0.457, 7.442, 20.948], [-1.47, 7.414, 18.067], [-1.494, 11.33, 22.185], [0.454, 13.276, 23.799], [0.45, 13.28, 19.682], [-1.492, 13.275, 20.924], [0.45, 11.335, 20.918], [-1.508, 11.339, 17.938], [2.409, 3.531, 22.202], [4.357, 5.478, 23.807], [4.342, 5.492, 19.699], [2.409, 5.486, 20.955], [4.354, 3.529, 20.922], [2.382, 3.558, 18.078], [2.405, 7.437, 22.217], [4.354, 9.384, 23.812], [4.353, 9.383, 19.712], [2.402, 9.385, 20.948], [4.354, 7.433, 20.953], [2.41, 7.435, 18.099], [-0.093, -0.084, 14.703], [-2.684, 2.515, 14.717], [-5.28, 5.102, 14.702], [-3.151, 7.229, 14.7], [2.035, 2.044, 14.701], [-0.563, 4.634, 14.717], [-0.32, 2.269, 14.586], [-2.928, 4.877, 14.584], [-5.522, 7.469, 14.632], [-4.548, 8.447, 12.799], [0.65, 3.249, 12.799], [-1.949, 5.848, 12.799], [0.0, 7.797, 12.799], [-2.599, 10.396, 12.799], [2.599, 5.198, 12.799], [2.924, 2.924, 12.652], [0.325, 5.523, 12.652], [-2.274, 8.122, 12.652], [-1.3, 9.096, 10.839], [3.898, 3.898, 10.839], [1.3, 6.497, 10.839], [-0.65, 4.548, 10.839], [-3.249, 7.147, 10.839], [1.949, 1.949, 10.839], [-5.523, 7.472, 10.852], [-0.325, 2.274, 10.852], [-2.924, 4.873, 10.852], [-1.949, 5.848, 8.918], [-4.548, 8.447, 8.918], [0.65, 3.249, 8.918], [2.599, 5.198, 8.918], [0.0, 7.797, 8.918], [-2.599, 10.396, 8.918], [-2.274, 8.122, 9.004], [2.924, 2.924, 9.004], [0.325, 5.523, 9.004], [1.3, 6.497, 7.0], [-1.3, 9.096, 7.0], [3.898, 3.898, 7.0], [1.949, 1.949, 7.0], [-0.65, 4.548, 7.0], [-3.249, 7.147, 7.0], [-2.924, 4.873, 7.131], [-5.523, 7.472, 7.131], [-0.325, 2.274, 7.131]]}, "structure_after_dft": {"cell_A": [[3.898, 3.898, 0.0], [-7.797, 7.797, 0.0], [0.0, 0.0, 30.812]], "symbols": ["Bi", "Br", "Bi", "O", "O", "Br", "Bi", "Br", "Bi", "O", "O", "Br", "Bi", "Br", "Bi", "O", "O", "Br", "Bi", "Br", "Bi", "O", "O", "Br", "Si", "Si", "Si", "Si", "Si", "Si", "Ni", "Ni", "Ni", "Si", "Si", "Si", "Si", "Si", "Si", "Ni", "Ni", "Ni", "Si", "Si", "Si", "Si", "Si", "Si", "Ni", "Ni", "Ni", "Si", "Si", "Si", "Si", "Si", "Si", "Ni", "Ni", "Ni", "Si", "Si", "Si", "Si", "Si", "Si", "Ni", "Ni", "Ni"], "positions_A": [[-1.504, 7.436, 22.197], [0.443, 9.388, 23.787], [0.451, 9.38, 19.697], [-1.504, 9.386, 20.938], [0.448, 7.438, 20.953], [-1.485, 7.417, 18.125], [-1.502, 11.333, 22.195], [0.448, 13.281, 23.785], [0.447, 13.282, 19.691], [-1.499, 13.279, 20.94], [0.444, 11.335, 20.938], [-1.505, 11.334, 18.048], [2.398, 3.534, 22.198], [4.35, 5.481, 23.788], [4.342, 5.489, 19.7], [2.398, 5.486, 20.955], [4.348, 3.533, 20.94], [2.38, 3.552, 18.134], [2.396, 7.434, 22.207], [4.345, 9.385, 23.791], [4.346, 9.384, 19.702], [2.393, 9.382, 20.953], [4.344, 7.432, 20.955], [2.399, 7.43, 18.123], [-0.101, -0.098, 14.674], [-2.698, 2.501, 14.684], [-5.296, 5.096, 14.675], [-3.146, 7.244, 14.676], [2.047, 2.052, 14.674], [-0.552, 4.648, 14.682], [-0.322, 2.272, 14.583], [-2.926, 4.876, 14.582], [-5.522, 7.472, 14.599], [-4.548, 8.447, 12.767], [0.65, 3.249, 12.767], [-1.949, 5.848, 12.767], [0.0, 7.797, 12.767], [-2.599, 10.396, 12.767], [2.599, 5.198, 12.767], [2.924, 2.924, 12.659], [0.325, 5.523, 12.659], [-2.274, 8.122, 12.659], [-1.3, 9.096, 10.83], [3.898, 3.898, 10.83], [1.3, 6.497, 10.83], [-0.65, 4.548, 10.83], [-3.249, 7.147, 10.83], [1.949, 1.949, 10.83], [-5.523, 7.472, 10.839], [-0.325, 2.274, 10.839], [-2.924, 4.873, 10.839], [-1.949, 5.848, 8.913], [-4.548, 8.447, 8.913], [0.65, 3.249, 8.913], [2.599, 5.198, 8.913], [0.0, 7.797, 8.913], [-2.599, 10.396, 8.913], [-2.274, 8.122, 8.992], [2.924, 2.924, 8.992], [0.325, 5.523, 8.992], [1.3, 6.497, 7.028], [-1.3, 9.096, 7.028], [3.898, 3.898, 7.028], [1.949, 1.949, 7.028], [-0.65, 4.548, 7.028], [-3.249, 7.147, 7.028], [-2.924, 4.873, 7.124], [-5.523, 7.472, 7.124], [-0.325, 2.274, 7.124]]}}, {"contact_thickness": "6 planes", "contact_strains": [0.0256, -0.033], "area_A2": 60.79, "weight": 0.5, "values": {"electron_barrier_eV": -0.305, "hole_barrier_eV": 3.299, "work_function_of_slab_underside_eV": 4.824, "vacuum_level_change_on_adding_sheet_eV": -0.223, "rigid_work_of_separation_J_per_m2": 0.277, "spacing_between_outer_planes_A": 3.417}, "largest_force_eV_per_A": 0.015, "structure_from_learned_potential": {"cell_A": [[3.898, 3.898, 0.0], [-7.797, 7.797, 0.0], [0.0, 0.0, 32.681]], "symbols": ["Bi", "Br", "Bi", "O", "O", "Br", "Bi", "Br", "Bi", "O", "O", "Br", "Bi", "Br", "Bi", "O", "O", "Br", "Bi", "Br", "Bi", "O", "O", "Br", "Si", "Si", "Si", "Si", "Si", "Si", "Ni", "Ni", "Ni", "Si", "Si", "Si", "Si", "Si", "Si", "Ni", "Ni", "Ni", "Si", "Si", "Si", "Si", "Si", "Si", "Ni", "Ni", "Ni", "Si", "Si", "Si", "Si", "Si", "Si", "Ni", "Ni", "Ni", "Si", "Si", "Si", "Si", "Si", "Si", "Ni", "Ni", "Ni", "Si", "Si", "Si", "Si", "Si", "Si", "Ni", "Ni", "Ni"], "positions_A": [[-1.504, 7.444, 24.064], [0.444, 9.391, 25.672], [0.458, 9.376, 21.56], [-1.505, 9.389, 22.782], [0.452, 7.445, 22.817], [-1.475, 7.415, 19.936], [-1.5, 11.333, 24.052], [0.448, 13.279, 25.666], [0.445, 13.283, 21.55], [-1.498, 13.278, 22.791], [0.444, 11.338, 22.785], [-1.514, 11.341, 19.792], [2.403, 3.533, 24.07], [4.352, 5.48, 25.675], [4.335, 5.496, 21.568], [2.403, 5.489, 22.824], [4.35, 3.531, 22.789], [2.376, 3.561, 19.949], [2.4, 7.44, 24.086], [4.348, 9.387, 25.68], [4.348, 9.386, 21.581], [2.396, 9.388, 22.817], [4.348, 7.435, 22.822], [2.405, 7.436, 19.968], [-0.096, -0.088, 16.58], [-2.688, 2.512, 16.594], [-5.284, 5.098, 16.579], [-3.147, 7.232, 16.576], [2.038, 2.047, 16.577], [-0.56, 4.637, 16.592], [-0.321, 2.268, 16.48], [-2.928, 4.877, 16.478], [-5.522, 7.469, 16.529], [-4.548, 8.447, 14.697], [0.65, 3.249, 14.697], [-1.949, 5.848, 14.697], [0.0, 7.797, 14.697], [-2.599, 10.396, 14.697], [2.599, 5.198, 14.697], [2.924, 2.924, 14.514], [0.325, 5.523, 14.514], [-2.274, 8.122, 14.514], [-1.3, 9.096, 12.711], [3.898, 3.898, 12.711], [1.3, 6.497, 12.711], [-0.65, 4.548, 12.711], [-3.249, 7.147, 12.711], [1.949, 1.949, 12.711], [-5.523, 7.472, 12.762], [-0.325, 2.274, 12.762], [-2.924, 4.873, 12.762], [-1.949, 5.848, 10.852], [-4.548, 8.447, 10.852], [0.65, 3.249, 10.852], [2.599, 5.198, 10.852], [0.0, 7.797, 10.852], [-2.599, 10.396, 10.852], [-2.274, 8.122, 10.806], [2.924, 2.924, 10.806], [0.325, 5.523, 10.806], [1.3, 6.497, 8.892], [-1.3, 9.096, 8.892], [3.898, 3.898, 8.892], [1.949, 1.949, 8.892], [-0.65, 4.548, 8.892], [-3.249, 7.147, 8.892], [-2.924, 4.873, 9.033], [-5.523, 7.472, 9.033], [-0.325, 2.274, 9.033], [0.65, 3.249, 7.0], [-1.949, 5.848, 7.0], [-4.548, 8.447, 7.0], [-2.599, 10.396, 7.0], [2.599, 5.198, 7.0], [0.0, 7.797, 7.0], [0.325, 5.523, 7.109], [-2.274, 8.122, 7.109], [2.924, 2.924, 7.109]]}, "structure_after_dft": {"cell_A": [[3.898, 3.898, 0.0], [-7.797, 7.797, 0.0], [0.0, 0.0, 32.681]], "symbols": ["Bi", "Br", "Bi", "O", "O", "Br", "Bi", "Br", "Bi", "O", "O", "Br", "Bi", "Br", "Bi", "O", "O", "Br", "Bi", "Br", "Bi", "O", "O", "Br", "Si", "Si", "Si", "Si", "Si", "Si", "Ni", "Ni", "Ni", "Si", "Si", "Si", "Si", "Si", "Si", "Ni", "Ni", "Ni", "Si", "Si", "Si", "Si", "Si", "Si", "Ni", "Ni", "Ni", "Si", "Si", "Si", "Si", "Si", "Si", "Ni", "Ni", "Ni", "Si", "Si", "Si", "Si", "Si", "Si", "Ni", "Ni", "Ni", "Si", "Si", "Si", "Si", "Si", "Si", "Ni", "Ni", "Ni"], "positions_A": [[-1.51, 7.439, 24.043], [0.436, 9.392, 25.632], [0.446, 9.383, 21.545], [-1.511, 9.39, 22.781], [0.442, 7.442, 22.799], [-1.488, 7.418, 19.965], [-1.508, 11.336, 24.04], [0.442, 13.284, 25.629], [0.441, 13.286, 21.538], [-1.505, 13.282, 22.783], [0.438, 11.339, 22.781], [-1.512, 11.338, 19.872], [2.392, 3.538, 24.045], [4.344, 5.484, 25.633], [4.336, 5.493, 21.547], [2.393, 5.49, 22.801], [4.343, 3.535, 22.783], [2.372, 3.558, 19.975], [2.39, 7.438, 24.055], [4.338, 9.388, 25.636], [4.34, 9.387, 21.552], [2.387, 9.386, 22.799], [4.338, 7.435, 22.802], [2.394, 7.433, 19.967], [-0.094, -0.091, 16.54], [-2.691, 2.508, 16.547], [-5.288, 5.103, 16.541], [-3.153, 7.237, 16.541], [2.04, 2.045, 16.541], [-0.559, 4.64, 16.545], [-0.323, 2.272, 16.49], [-2.926, 4.875, 16.489], [-5.522, 7.472, 16.513], [-4.548, 8.447, 14.682], [0.65, 3.249, 14.682], [-1.949, 5.848, 14.682], [0.0, 7.797, 14.682], [-2.599, 10.396, 14.682], [2.599, 5.198, 14.682], [2.924, 2.924, 14.506], [0.325, 5.523, 14.506], [-2.274, 8.122, 14.506], [-1.3, 9.096, 12.701], [3.898, 3.898, 12.701], [1.3, 6.497, 12.701], [-0.65, 4.548, 12.701], [-3.249, 7.147, 12.701], [1.949, 1.949, 12.701], [-5.523, 7.472, 12.773], [-0.325, 2.274, 12.773], [-2.924, 4.873, 12.773], [-1.949, 5.848, 10.862], [-4.548, 8.447, 10.862], [0.65, 3.249, 10.862], [2.599, 5.198, 10.862], [0.0, 7.797, 10.862], [-2.599, 10.396, 10.862], [-2.274, 8.122, 10.8], [2.924, 2.924, 10.8], [0.325, 5.523, 10.8], [1.3, 6.497, 8.897], [-1.3, 9.096, 8.897], [3.898, 3.898, 8.897], [1.949, 1.949, 8.897], [-0.65, 4.548, 8.897], [-3.249, 7.147, 8.897], [-2.924, 4.873, 9.047], [-5.523, 7.472, 9.047], [-0.325, 2.274, 9.047], [0.65, 3.249, 7.052], [-1.949, 5.848, 7.052], [-4.548, 8.447, 7.052], [-2.599, 10.396, 7.052], [2.599, 5.198, 7.052], [0.0, 7.797, 7.052], [0.325, 5.523, 7.112], [-2.274, 8.122, 7.112], [2.924, 2.924, 7.112]]}}], "notes_on_the_results": {"notes": ["in the slab's own method the sheet's conduction edge lies at −0.08 eV from the Fermi level, so with 0.1 eV of smearing electrons enter that band and hold the Fermi level there; the electron barrier uses HSE06's edge with its spin–orbit shift, which lies at −0.18 eV from that one", "a negative electron barrier means that there is none, and its size is overstated, by up to 0.18 eV, since in the slab's own method, which has no spin–orbit coupling, that band begins to fill so much later"]}, "run_times": ["starting structure from the learned potential PET-MAD, 2 runs (69 to 78 atoms): 52 to 54 s each on 16 vCPUs (AMD EPYC).", "r²SCAN+rVV10 relaxation in our DFT code, 2 runs (69 to 78 atoms): 229 to 292 s each on 16 vCPUs (AMD EPYC).", "r²SCAN+rVV10 single point in our DFT code, 2 runs (69 to 78 atoms): 100 to 166 s each on 60 vCPUs (AMD EPYC, Intel Xeon).", "r²SCAN+rVV10 single points on the whole and its two parts in our DFT code, 2 runs (69 to 78 atoms): 177 to 227 s each on 16 vCPUs (AMD EPYC).", "HSE06 run on the free sheet of BiOBr for its spin–orbit shifts, without the coupling, started from r²SCAN, in our DFT code (6 atoms): 557 s on 16 vCPUs (Intel Xeon).", "HSE06 run on the free sheet of BiOBr for its spin–orbit shifts, with the coupling, started from r²SCAN, in our DFT code (6 atoms): 3,389 s on 16 vCPUs (Intel Xeon)."]}